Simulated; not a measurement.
{"formula": "KGdP4O12", "space_group": "C2/c", "property": "electronic permittivity and Born charges", "method": {"name": "HSE06 perturbation theory, with the ions held, on the structure from r²SCAN, in its magnetic order", "program": "dft", "known_error": "In our tests of HSE06 on 15 magnetic insulators, beside four in which it gave no value or didn't finish, the electronic permittivity was typically 6% from the measured one, and no crystal's mean error was much over 10%, except in two compounds of Eu, whose values were 20 and 51% too high."}, "notes": ["The indices and the reflectance, at normal incidence, hold well below the gap and above the vibrations, and the polarisability is by Clausius and Mossotti's relation. A single permittivity is a mean over directions, and the single index and the reflectance follow from the mean electronic permittivity. The principal indices are listed lowest first, and the birefringence is their spread.", "Tensors have x along a and y in the plane of a and b, and a Born tensor is that of the atom at its site's listed position, with a row for each direction of the field. An element's sites are numbered in the structure's order.", "The structure's stability wasn't tested in HSE06.", "The remaining notes are on the crystal's structure and ground state.", "The gap in r²SCAN is typically 20 to 30% too narrow, by our tests.", "r²SCAN can choose the wrong magnetic order, or give one to a crystal that really has none."], "caution": "The crystal's structure or ground state is in some doubt; see the notes after the results.", "structure": {"cell": {"a": 7.847, "b": 12.37, "c": 10.522, "beta": 110.78}, "sites": [["K", "4e", 0, 0.1837, 0.25], ["Gd", "4e", 0, 0.8805, 0.25], ["P", "8f", 0.0422, 0.3285, 0.9991], ["P", "8f", 0.2179, 0.4771, 0.4399], ["O", "8f", 0.0588, 0.2429, 0.5983], ["O", "8f", 0.0688, 0.428, 0.9125], ["O", "8f", 0.0948, 0.3722, 0.4293], ["O", "8f", 0.1491, 0.0126, 0.4184], ["O", "8f", 0.2117, 0.2989, 0.1138], ["O", "8f", 0.2196, 0.0264, 0.6771]], "relaxed_in": "r²SCAN", "starting_structure": "a measured one from the Crystallography Open Database"}, "values": {"electronic_permittivity": 2.55, "refractive_index": 1.6, "principal_refractive_indices": [1.592, 1.595, 1.602], "birefringence": 0.011, "reflectance_below_the_gap": 0.053, "electronic_polarisability_Å3_per_formula_unit": 19.4, "electronic_permittivity_tensor": [[2.57, 0, -0.01], [0, 2.53, 0], [-0.01, 0, 2.55]], "born_charges_e": [{"site": "K", "mean": 1.25, "tensor": [[1.19, 0, 0], [0, 1.34, 0], [-0.03, 0, 1.23]]}, {"site": "Gd", "mean": 4.14, "tensor": [[4.16, 0, 0.34], [0, 3.76, 0], [-0.14, 0, 4.5]]}, {"site": "P1", "mean": 3.62, "tensor": [[3.68, -0.12, -0.26], [-0.25, 3.95, 0.29], [0.37, 0.22, 3.24]]}, {"site": "P2", "mean": 3.63, "tensor": [[3.92, 0.31, -0.11], [-0.23, 3.55, 0.41], [-0.29, 0.15, 3.41]]}, {"site": "O1", "mean": -1.65, "tensor": [[-1.24, -0.05, 0.01], [-0.02, -2.0, 0.94], [-0.05, 0.78, -1.72]]}, {"site": "O2", "mean": -1.69, "tensor": [[-1.59, -0.89, 0.17], [-0.95, -2.37, 0.38], [0.09, 0.32, -1.09]]}, {"site": "O3", "mean": -1.81, "tensor": [[-2.4, -1.13, 0.45], [-1.04, -1.96, 0.14], [0.29, 0.11, -1.06]]}, {"site": "O4", "mean": -1.62, "tensor": [[-1.32, -0.18, -0.55], [-0.08, -1.36, -0.44], [-0.33, -0.39, -2.18]]}, {"site": "O5", "mean": -1.59, "tensor": [[-1.76, 0, -0.62], [0.11, -1.25, 0.06], [-0.68, -0.08, -1.76]]}, {"site": "O6", "mean": -1.6, "tensor": [[-1.97, 0.25, 0.75], [0.34, -1.12, -0.25], [0.69, -0.2, -1.71]]}]}, "ground_state": {"method": "r²SCAN", "program": "dft", "energy_above_hull_meV_per_atom": 0, "magnetic_order": "ferromagnetic", "kind_of_order_is_decided_in_this_method": false}, "notes_on_the_results": {"notes": ["The remaining notes are on the crystal's structure and ground state.", "The magnetic order is undecided, since the lowest states are too close to rank with confidence."]}, "run_times": {"this_property": ["HSE06 single point (36 atoms, 9 k-points, spin-polarised): 62 s on 16 vCPUs (Intel Xeon).", "HSE06 DFPT permittivity and Born charges with their ground state (36 atoms, 9 k-points, further k-points of its own for the field's response, spin-polarised): 10 min on 32 vCPUs (Intel Xeon).", "Together these used 5.8 vCPU-hours."]}}